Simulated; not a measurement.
{"formula": "Na3Bi3US8", "space_group": "R-3m", "property": "band gap", "method": {"name": "HSE06, without phonons or spin–orbit coupling", "program": "dft", "known_error": "We have no test on such magnets, and in our tests on four magnetic dioxides of actinides HSE06 missed the measured gap by 0.3 eV on average."}, "notes": ["Whether the gap is direct is judged in the zone of the magnetic cell, which is twice as large as the crystal's primitive cell and folds its bands.", "Spin–orbit coupling, which is left out, may narrow this gap.", "In our tests on 266 insulators with bismuth, it took 0.45 eV off the gap in the median, and up to 1.7.", "HSE06 with spin–orbit coupling isn't set up here for magnets.", "The remaining notes are on the crystal's structure and ground state.", "A partly filled 5f shell has several states in r²SCAN, and a calculation can end in one that is up to 0.1 eV per atom above the lowest, with another gap and another ranking of the magnetic orders.", "The ground state's moments on uranium are the spins alone, without the orbital moments that spin–orbit coupling brings. The real moments on uranium, and their order, may be quite different, or they may vanish.", "r²SCAN puts the filled 5f levels of uranium too high and the empty ones too low, so the real gap may be much wider than r²SCAN's.", "The ground state's band edges weren't searched for again with spin–orbit coupling, so its gap with that may be too wide. The ground state's two gaps alone don't show whether spin–orbit coupling has inverted the bands.", "r²SCAN+rVV10 can choose the wrong magnetic order, or give one to a crystal that really has none."], "caution": "The crystal's structure or ground state is in some doubt; see the notes after the results.", "structure": {"cell": {"a": 8.075, "c": 19.939}, "sites": [["Na", "9d", 0.5, 0, 0.5], ["Bi", "9e", 0.5, 0, 0], ["U", "3a", 0, 0, 0], ["S", "6c", 0, 0, 0.2528], ["S", "18h", 0.1608, 0.8392, 0.0766]], "relaxed_in": "r²SCAN+rVV10", "starting_structure": "a calculated one from the Alexandria database"}, "values": {"band_gap_eV": 2.17, "gap_type": "indirect", "least_direct_gap_eV": 2.4, "band_gap_with_spin_orbit_eV": null}, "ground_state": {"method": "r²SCAN+rVV10", "program": "dft", "energy_above_hull_meV_per_atom": 22, "band_gap_eV": 1.0, "band_gap_with_spin_orbit_eV": 0.4, "magnetic_order": "antiferromagnetic"}, "notes_on_the_results": {"notes": ["The remaining notes are on the crystal's structure and ground state.", "In its magnetic order, a distortion strains the crystal by up to 0.3%, which is averaged out in the structure that is given."]}, "run_times": {"this_property": ["HSE06 single point with band energies, 2 runs (30 atoms, 12 k-points, bands at 8 k-points, spin-polarised): 16 to 44 min each on 32 vCPUs (Intel Xeon).", "PBEsol+U single point, 2 runs (30 atoms, 4 k-points, spin-polarised): 17 s to 2.0 min each on 4 vCPUs (Intel Xeon).", "PBEsol+U search for the lowest filling of the orbitals (30 atoms, 4 k-points, spin-polarised, light settings): 2.3 min on 4 vCPUs (Intel Xeon).", "Together these used 32 vCPU-hours."]}}